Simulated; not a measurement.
{"formula": "CdGeN2", "space_group": "Pna2_1", "property": "surface energy and band edges", "of": {"face": "(0 1 0)", "termination": "N, with CdGe at 0.23 Å beneath it as cut"}, "method": {"name": "r²SCAN on a slab, with HSE06 for the band edges that are marked so", "program": "dft", "known_error": "In our tests on ten faces, ionisation energies were on average 0.4 eV off in HSE06 and 0.8 in r²SCAN, and up to 1.1 and 1.7 too low (MgO), and seven faces' affinities 0.3 and 0.4 eV off on average, and up to 0.9 and 1.2; the surface energy is untested."}, "notes": ["The band edges are the crystal's own, and leave out the face's states in the gap.", "The cut breaks 6.6 Cd–N (2.25 Å) and 6.6 Ge–N (1.87 Å) bonds per nm², for the two new faces together.", "The slab is bare and stoichiometric. A learned potential (PET-OMat) chose its cut and starting positions, from which r²SCAN relaxed it, with its middle held. A reconstruction may have been missed.", "The remaining notes are on the crystal's structure and ground state.", "The gap in r²SCAN is typically 20 to 30% too narrow, by our tests."], "values": {"surface_energy_J_per_m2": 1.62, "ionisation_energy_eV": 6.13, "electron_affinity_eV": 4.69, "ionisation_energy_hse06_eV": 6.59, "electron_affinity_hse06_eV": 4.33, "gap_at_face_eV": 1.25, "filled_surface_states_above_valence_top_eV": 0.2, "tensile_surface_stress_averaged_over_directions_N_per_m": -0.2, "outer_atoms_move_out_from_slab_middle_A": {"N": 0.07}}, "structure": {"cell": {"a": 5.613, "b": 6.891, "c": 5.425}, "sites": [["Cd", "4a", 0.0789, 0.1236, 0], ["Ge", "4a", 0.0662, 0.6254, 0.0033], ["N", "4a", 0.0475, 0.5928, 0.3435], ["N", "4a", 0.1143, 0.1576, 0.4151]], "relaxed_in": "r²SCAN", "starting_structure": "a calculated one from the Materials Project", "slab": {"atoms": 48, "thickness_A": 20.7, "surface_cell": {"a": 5.43, "b": 5.61, "gamma": 90.0}}}, "ground_state": {"method": "r²SCAN", "program": "dft", "energy_above_hull_meV_per_atom": 0, "magnetic_order": "none"}, "notes_on_the_results": {"notes": ["Another cut of this face gives 1.7 J/m²."]}, "run_times": {"this_property": ["The learned potential PET-OMat, first guess at the structure, which DFT may not use (16 atoms): 8 s on 4 vCPUs (Intel Xeon).", "The learned potential PET-OMat, screening and relaxations of candidate slabs, 3 runs (at most 128 atoms): from 68 s (1 face) to 8.3 min (14 faces) on 16 vCPUs, summing to 12 min.", "r²SCAN relaxation in a fixed cell (32 atoms, 9 k-points, cell with vacuum, 6 steps): 45 s on 4 vCPUs (AMD EPYC 9R45).", "r²SCAN relaxation in a fixed cell, 7 runs (cell with vacuum): from 18 s (32 atoms, 9 k-points, 5 steps) to 1.9 min (80 atoms, 15 k-points, 5 steps) on 16 vCPUs (AMD EPYC), summing to 5.0 min.", "r²SCAN single point, 12 runs: from 22 s (32 atoms, 30 k-points, cell with vacuum) to 20 min (160 atoms, 35 k-points, cell with vacuum) on 16 vCPUs, summing to 38 min.", "r²SCAN single point, 11 runs: from 12 s (16 atoms, 4×4×4 k-mesh) to 80 s (32 atoms, 16 k-points, cell with vacuum) on 4 vCPUs, summing to 9.0 min.", "r²SCAN single point with band energies, 4 runs (cell with vacuum): from 66 s (48 atoms, 16 k-points, bands at 28 k-points) to 4.3 min (80 atoms, 24 k-points, bands at 22 k-points) on 16 vCPUs (AMD EPYC), summing to 8.1 min.", "r²SCAN single point with band energies, 2 runs (16 atoms, bands at 1 k-point): 13 s (36 k-points) and 21 s (90 k-points) on 4 vCPUs (AMD EPYC).", "HSE06 single point with band energies (16 atoms, 90 k-points, bands at 1 k-point): 72 s on 16 vCPUs (AMD EPYC).", "HSE06 single point, 4 runs (cell with vacuum): from 5.0 min (32 atoms, 9 k-points) to 23 min (48 atoms, 6 k-points) on 16 vCPUs (AMD EPYC), summing to 40 min.", "Together these used 28 vCPU-hours.", "These runs were for 6 cuts of its faces together."]}}